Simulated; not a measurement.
{"material": "amorphous SiO₂/largely crystalline HfO₂ with an oxide layer of Mg", "family": "dipole layers between amorphous silica and largely crystalline hafnia", "design": {"dopant": "Mg", "codopant": null, "share": 50}, "added_cations_1e14_per_cm2": {"Mg": 7.26}, "method": "Learned potentials made this structure. NEP89 quenched the two films, and PET-MAD relaxed them, and then, with every mass set to 25 u, melted the middle of the stack at 5000 K, held it at 3200 K for 4.5 ps, cooled it to 1400 K in 9 ps and then to 100 K, and relaxed it. r²SCAN at 500 eV (PAW, Γ point, dipole correction) then relaxed it for up to 12 steps, towards 0.12 eV/Å. Atoms tagged 0 stayed where the potentials put them, and those tagged 2 moved as one body. A threshold shift is the vacuum step of a blank, which is the same stack with a layer of HfO₂, less this stack's.", "check_against_measurements": "This method missed its check: for six elements, differences between mean shifts were 0.32 V off, where 0.25 was allowed and predicting no change gives 0.44. That supports a large change's direction, and not its size. The other quantities are unchecked.", "limits": "There is no silicon channel, gate metal or fixed charge, and the layer was put at the interface by hand. The potentials have no explicit long-range electrostatics. PET-MAD's energies favour large dipoles more than r²SCAN's do, so it probably exaggerates differences between layers. The slab's free faces can set its gap.", "note": "This is one small glass. Its step scatters by about 0.8 V from glass to glass, so only the mean of many is a prediction. A state's shares are as the DFT code divides it among the atoms, and another division would give other shares.", "caution": "Some of these results are doubtful; see the notes after them.", "zero_of_the_shifts": "The blank only adds HfO₂ to HfO₂, which should shift nothing, yet its vacuum step lies 0.26 ± 0.05 V from that of the stack with no layer, for an unknown cause. So the zero of these shifts is unsure by about that much, and those from the blank were mostly more negative than the measured ones.", "threshold_shift_of_all_cells_V": {"mean": -0.404, "standard_error": 0.085, "cells": 128, "mean_from_the_stack_with_no_layer": -0.139}, "r2SCAN": {"vacuum_step_hafnia_less_silica_eV": -1.929, "slab_gap_eV": 3.515, "highest_filled_state_shares": {"O": 0.95, "Si": 0.03, "Hf": 0.0, "Mg": 0.02}, "lowest_empty_state_shares": {"O": 0.39, "Si": 0.0, "Hf": 0.6, "Mg": 0.0}, "threshold_shift_V": 0.546, "largest_force_left_eV_per_angstrom": 0.05, "dopants": {"Mg": {"effective_coordination_number": 4.29, "oxygen_bond_angstrom": 2.019, "share_of_its_oxygens_on_Si": 0.4, "share_of_its_oxygens_on_Hf": 0.77}}, "Si_O_Si_bridges": 41, "oxygens_on_one_Si": 14, "O_O_bonds": 0}, "structure_from_the_learned_potentials": {"cell_angstrom": [10.5, 10.5, 28.0], "elements": "O O O O O O O O Si O Si O O O Si O Si O O Si O Si O O Si Si Si O O O Si O O O Si O Si O O O Si O O O O O O O O Si Si Si Si O Si O O O O Si O O Si O Si O Si O O O Si Si Hf O O Hf Hf O O O O Hf O O O O O Hf O Hf O O O O Hf O O Hf O Hf O Hf O O O O O O Hf O O O O Hf Hf Hf O Hf O O Hf O O O Hf O Hf O O O Hf Hf O O Hf O Hf O O O Hf O Hf O Mg O Mg O Mg Mg O O O Mg Mg Mg O O O Mg", "tags": "0010101011011011001010000001111001010101011010001010001011110011101010112121222212122121111211212112121222112222121121221121221221221121111212111111111111111111", "positions_angstrom": [[5.346, 7.885, 5.474], [6.791, 5.822, 5.875], [6.674, 8.644, 9.445], [0.037, 2.566, 6.69], [4.504, 5.34, 10.637], [3.437, 4.273, 8.109], [6.158, 4.257, 12.347], [1.665, 0.792, 5.722], [3.678, 9.183, 11.086], [5.984, 0.603, 10.001], [1.586, 2.216, 6.484], [7.154, 4.875, 9.846], [0.071, 8.908, 10.598], [2.336, 8.826, 7.22], [7.163, 10.244, 9.326], [1.738, 3.099, 10.091], [7.77, 0.373, 6.323], [4.191, 5.452, 5.85], [5.271, 1.607, 12.296], [1.474, 7.513, 7.697], [3.504, 0.247, 10.84], [8.383, 5.905, 6.144], [7.542, 0.557, 7.918], [5.347, 9.317, 7.67], [9.937, 8.491, 5.934], [5.214, 8.133, 8.785], [2.143, 9.734, 5.859], [1.77, 2.372, 12.735], [2.38, 8.393, 11.642], [4.924, 9.024, 12.104], [9.766, 10.221, 11.206], [5.153, 6.782, 7.87], [8.458, 3.424, 8.009], [9.188, 1.266, 15.224], [2.932, 2.97, 8.924], [10.398, 3.812, 11.858], [5.375, 6.476, 6.273], [4.334, 6.837, 13.291], [8.534, 5.994, 7.769], [4.011, 8.3, 9.782], [9.028, 3.075, 6.512], [4.095, 7.692, 16.015], [9.742, 5.178, 9.864], [8.937, 9.77, 6.024], [1.036, 6.277, 11.436], [9.098, 7.178, 5.398], [3.725, 9.862, 5.418], [1.899, 6.135, 6.917], [8.481, 10.377, 10.251], [8.52, 4.809, 8.88], [6.048, 5.244, 11.035], [2.922, 4.879, 6.678], [5.168, 9.394, 6.042], [10.449, 7.977, 7.389], [5.654, 7.634, 12.744], [0.84, 8.941, 5.155], [6.421, 6.762, 11.628], [4.851, 4.748, 15.289], [6.719, 8.416, 13.655], [0.871, 2.577, 11.401], [6.382, 10.398, 5.609], [2.355, 1.893, 7.87], [1.174, 7.76, 10.726], [4.222, 2.479, 9.787], [4.776, 1.331, 10.779], [8.192, 1.866, 5.815], [2.297, 3.273, 14.0], [2.261, 3.598, 5.886], [1.654, 7.31, 9.262], [8.988, 4.465, 5.66], [10.083, 5.365, 11.467], [7.767, 1.929, 15.425], [4.045, 2.347, 22.42], [0.116, 1.136, 11.138], [2.756, 4.1, 22.79], [3.418, 6.106, 15.022], [1.38, 4.099, 21.32], [0.258, 9.349, 21.023], [8.037, 5.842, 20.829], [8.032, 9.344, 20.829], [6.332, 9.428, 17.152], [4.042, 9.347, 22.42], [9.167, 6.237, 12.401], [5.511, 5.848, 21.022], [5.196, 7.597, 22.841], [7.451, 4.021, 18.9], [2.784, 9.347, 20.837], [5.564, 3.238, 13.892], [9.353, 0.139, 18.358], [0.166, 7.37, 16.36], [4.054, 7.585, 18.728], [8.002, 7.596, 22.781], [1.194, 0.173, 15.441], [7.289, 3.43, 15.055], [1.379, 7.6, 21.322], [9.811, 5.578, 17.147], [2.751, 0.597, 22.791], [2.8, 9.121, 18.768], [1.249, 8.925, 17.252], [4.048, 5.847, 22.418], [3.587, 10.179, 17.286], [6.631, 4.098, 21.315], [6.681, 5.969, 17.186], [10.442, 7.6, 22.845], [5.198, 4.098, 22.842], [2.754, 7.6, 22.793], [2.615, 4.821, 13.491], [2.059, 5.756, 16.827], [9.29, 9.347, 22.412], [2.788, 5.851, 20.836], [0.26, 2.349, 21.024], [5.506, 9.349, 21.025], [6.87, 0.64, 19.275], [9.292, 2.348, 22.413], [2.743, 9.282, 15.561], [0.812, 4.043, 17.118], [5.194, 0.598, 22.844], [5.291, 0.591, 16.47], [8.001, 0.6, 22.778], [10.441, 0.598, 22.842], [0.592, 0.916, 17.257], [1.509, 4.353, 19.109], [8.003, 4.1, 22.79], [6.877, 7.606, 19.201], [6.624, 0.599, 21.312], [8.034, 2.356, 20.829], [7.68, 9.389, 18.584], [0.263, 5.85, 21.029], [10.445, 4.096, 22.844], [4.818, 2.247, 17.351], [1.377, 0.599, 21.32], [9.292, 5.846, 22.415], [6.449, 1.169, 14.699], [1.723, 7.591, 14.944], [6.626, 7.599, 21.312], [1.44, 7.623, 19.292], [2.91, 5.866, 18.748], [1.397, 0.21, 19.133], [9.391, 9.758, 12.703], [2.786, 2.345, 20.838], [8.107, 6.004, 18.435], [5.508, 2.349, 21.024], [8.197, 2.153, 18.69], [7.291, 1.651, 16.974], [5.53, 7.568, 17.363], [9.546, 8.287, 15.103], [3.429, 2.747, 18.68], [4.282, 4.561, 18.523], [5.65, 4.186, 17.089], [0.008, 9.09, 18.999], [1.236, 3.529, 15.221], [9.876, 2.628, 17.662], [4.29, 10.256, 14.813], [8.633, 7.87, 13.329], [3.126, 5.778, 11.872], [10.009, 10.204, 14.476], [9.196, 7.929, 18.089], [1.916, 2.312, 17.492], [3.709, 2.597, 14.387], [5.679, 10.38, 13.409]]}, "structure_after_r2SCAN": {"cell_angstrom": [10.5, 10.5, 28.0], "elements": "O O O O O O O O Si O Si O O O Si O Si O O Si O Si O O Si Si Si O O O Si O O O Si O Si O O O Si O O O O O O O O Si Si Si Si O Si O O O O Si O O Si O Si O Si O O O Si Si Hf O O Hf Hf O O O O Hf O O O O O Hf O Hf O O O O Hf O O Hf O Hf O Hf O O O O O O Hf O O O O Hf Hf Hf O Hf O O Hf O O O Hf O Hf O O O Hf Hf O O Hf O Hf O O O Hf O Hf O Mg O Mg O Mg Mg O O O Mg Mg Mg O O O Mg", "tags": "0010101011011011001010000001111001010101011010001010001011110011101010112121222212122121111211212112121222112222121121221121221221221121111212111111111111111111", "positions_angstrom": [[5.346, 7.885, 5.474], [6.791, 5.822, 5.875], [6.692, 8.604, 9.422], [0.037, 2.566, 6.69], [4.521, 5.243, 10.578], [3.437, 4.273, 8.109], [6.26, 4.179, 12.257], [1.665, 0.792, 5.722], [3.694, 9.154, 11.074], [5.933, 0.521, 9.898], [1.586, 2.216, 6.484], [7.149, 4.796, 9.779], [0.1, 8.878, 10.482], [2.336, 8.826, 7.22], [7.169, 10.202, 9.294], [1.724, 3.106, 10.05], [7.77, 0.373, 6.323], [4.191, 5.452, 5.85], [5.443, 1.522, 12.184], [1.474, 7.513, 7.697], [3.515, 0.224, 10.882], [8.383, 5.905, 6.144], [7.542, 0.557, 7.918], [5.347, 9.317, 7.67], [9.937, 8.491, 5.934], [5.214, 8.133, 8.785], [2.143, 9.734, 5.859], [1.899, 2.241, 12.591], [2.383, 8.382, 11.634], [5.0, 8.944, 12.01], [9.795, 10.159, 11.154], [5.153, 6.782, 7.87], [8.458, 3.424, 8.009], [9.55, 1.291, 14.659], [2.932, 2.97, 8.924], [10.464, 3.751, 11.858], [5.375, 6.476, 6.273], [4.467, 6.739, 13.147], [8.534, 5.994, 7.769], [3.987, 8.3, 9.749], [9.028, 3.075, 6.512], [4.496, 7.451, 15.849], [9.743, 5.148, 9.875], [8.937, 9.77, 6.024], [1.062, 6.246, 11.425], [9.098, 7.178, 5.398], [3.725, 9.862, 5.418], [1.899, 6.135, 6.917], [8.445, 10.339, 10.289], [8.52, 4.809, 8.88], [6.066, 5.162, 10.954], [2.922, 4.879, 6.678], [5.168, 9.394, 6.042], [10.449, 7.977, 7.389], [5.767, 7.553, 12.596], [0.84, 8.941, 5.155], [6.483, 6.689, 11.458], [5.19, 4.564, 15.108], [6.863, 8.309, 13.498], [0.899, 2.512, 11.347], [6.382, 10.398, 5.609], [2.355, 1.893, 7.87], [1.191, 7.728, 10.7], [4.211, 2.451, 9.786], [4.793, 1.282, 10.722], [8.192, 1.866, 5.815], [2.505, 3.102, 13.833], [2.261, 3.598, 5.886], [1.682, 7.255, 9.252], [8.988, 4.465, 5.66], [10.127, 5.299, 11.465], [8.141, 1.755, 15.148], [4.744, 1.955, 22.219], [0.121, 1.087, 11.072], [3.455, 3.708, 22.589], [3.73, 5.868, 14.883], [2.079, 3.707, 21.119], [0.957, 8.957, 20.822], [8.736, 5.45, 20.628], [8.731, 8.952, 20.628], [6.908, 9.053, 16.928], [4.741, 8.955, 22.219], [9.214, 6.133, 12.432], [6.21, 5.456, 20.821], [5.895, 7.205, 22.64], [8.045, 3.654, 18.712], [3.483, 8.955, 20.636], [5.792, 3.046, 13.754], [9.96, -0.224, 18.18], [0.567, 7.138, 16.183], [4.701, 7.215, 18.505], [8.701, 7.204, 22.58], [1.586, -0.094, 15.315], [7.486, 3.242, 15.06], [2.078, 7.208, 21.12], [10.336, 5.26, 16.981], [3.45, 0.205, 22.59], [3.439, 8.727, 18.57], [1.792, 8.633, 17.1], [4.747, 5.455, 22.217], [4.117, 9.894, 17.113], [7.33, 3.706, 21.114], [7.282, 5.664, 16.931], [11.142, 7.208, 22.644], [5.897, 3.706, 22.641], [3.453, 7.208, 22.592], [2.785, 4.671, 13.382], [2.593, 5.424, 16.677], [9.99, 8.955, 22.211], [3.487, 5.459, 20.635], [0.959, 1.957, 20.823], [6.206, 8.957, 20.824], [7.47, 0.247, 19.061], [9.991, 1.956, 22.212], [3.18, 9.03, 15.392], [1.325, 3.736, 16.992], [5.893, 0.206, 22.643], [5.84, 0.229, 16.256], [8.7, 0.208, 22.576], [11.14, 0.206, 22.64], [1.257, 0.585, 17.201], [2.168, 3.983, 18.946], [8.702, 3.708, 22.589], [7.513, 7.236, 19.01], [7.323, 0.207, 21.111], [8.733, 1.964, 20.628], [8.275, 9.009, 18.352], [0.962, 5.458, 20.828], [11.144, 3.704, 22.642], [5.434, 1.915, 17.079], [2.076, 0.207, 21.118], [9.991, 5.454, 22.214], [6.815, 0.983, 14.455], [2.084, 7.356, 14.798], [7.325, 7.207, 21.11], [2.093, 7.244, 19.086], [3.543, 5.501, 18.545], [2.065, -0.142, 18.993], [9.528, 9.619, 12.65], [3.485, 1.953, 20.637], [8.66, 5.626, 18.232], [6.207, 1.957, 20.823], [8.75, 1.767, 18.446], [7.91, 1.223, 16.699], [6.076, 7.225, 17.038], [9.891, 8.139, 15.039], [4.069, 2.432, 18.404], [4.923, 4.232, 18.239], [6.246, 3.896, 16.731], [0.625, 8.731, 18.839], [1.494, 3.276, 15.091], [10.474, 2.248, 17.532], [4.684, 10.063, 14.647], [8.788, 7.791, 13.326], [3.153, 5.713, 11.785], [10.371, 10.094, 14.338], [9.804, 7.581, 17.93], [2.531, 2.034, 17.262], [3.926, 2.458, 14.197], [5.965, 10.274, 13.166]]}, "notes_on_the_results": {"known_limit": "The melt's height was fixed by an assumed volume for each oxide, mostly near its crystal's, so the added thickness largely repeats that input, and says little about which volumes suit a glass. Also, the blank's own HfO₂ opens about two Si–O–Si bridges a cell, and leaves about four more oxygens on one Si, so a gain in bridges against the blank needn't mean that a layer makes any. "}, "run_times": ["melt and quench of 2 cells with the learned potential PET-MAD, 64 runs (160 atoms): 1,959 to 4,689 s each on 4 vCPUs (AMD EPYC, Intel Xeon).", "r²SCAN relaxation, 128 runs (160 atoms): 95 to 532 s each on 16 vCPUs (AMD EPYC, Intel Xeon).", "HSE06 single point, 4 runs (160 atoms): 400 to 609 s each on 16 vCPUs (AMD EPYC, Intel Xeon)."]}